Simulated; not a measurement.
{"material": "amorphous SiO₂/largely crystalline HfO₂ with an oxide layer of 75% Mo and 25% La", "family": "dipole layers between amorphous silica and largely crystalline hafnia", "design": {"dopant": "Mo", "codopant": "La", "share": 25}, "added_cations_1e14_per_cm2": {"La": 1.81, "Mo": 5.44}, "method": "Learned potentials made this structure. NEP89 quenched the two films, and PET-MAD relaxed them, and then, with every mass set to 25 u, melted the middle of the stack at 5000 K, held it at 3200 K for 4.5 ps, cooled it to 1400 K in 9 ps and then to 100 K, and relaxed it. r²SCAN at 500 eV (PAW, Γ point, dipole correction) then relaxed it for up to 12 steps, towards 0.12 eV/Å. Atoms tagged 0 stayed where the potentials put them, and those tagged 2 moved as one body. The undoped stacks' and crystalline oxides' values were calculated beforehand in the DFT code, with the same PAW files. A threshold shift is the vacuum step of a blank, which is the same stack with a layer of HfO₂, less this stack's.", "check_against_measurements": "This method missed its check: for six elements, differences between mean shifts were 0.32 V off, where 0.25 was allowed and predicting no change gives 0.44. That supports a large change's direction, and not its size. The other quantities are unchecked. No measured shift was compared for Mo.", "limits": "There is no silicon channel, gate metal or fixed charge, and the layer was put at the interface by hand. The potentials have no explicit long-range electrostatics. PET-MAD's energies favour large dipoles more than r²SCAN's do, so it probably exaggerates differences between layers. The slab's free faces can set its gap. The melt's height is fixed by an assumed volume for each oxide, which the added thickness mostly repeats.", "note": "This is one small glass. Its step scatters from glass to glass by 0.6 to 1.2 V, depending on the layer, so only the mean of many is a prediction. A state's shares are as the DFT code divides it among the atoms, and another division would give other shares.", "zero_of_the_shifts": "The blank only adds HfO₂ to HfO₂, which should shift nothing, yet its vacuum step lies 0.26 ± 0.05 V from that of the stack with no layer, for an unknown cause. So the zero of these shifts is unsure by about that much, and those from the blank were mostly more negative than the measured ones.", "threshold_shift_of_all_cells_V": {"mean": -0.326, "standard_error": 0.084, "cells": 125, "mean_from_the_stack_with_no_layer": -0.053}, "r2SCAN": {"vacuum_step_hafnia_less_silica_eV": -1.26, "slab_gap_eV": 2.103, "highest_filled_state_shares": {"Si": 0.0, "O": 0.95, "Hf": 0.05, "La": 0.0, "Mo": 0.0}, "lowest_empty_state_shares": {"Si": 0.01, "O": 0.38, "Hf": 0.01, "La": 0.0, "Mo": 0.6}, "threshold_shift_V": 0.1, "largest_force_left_eV_per_angstrom": 0.104, "dopants": {"La": {"effective_coordination_number": 6.36, "oxygen_bond_angstrom": 2.463, "share_of_its_oxygens_on_Si": 0.0, "share_of_its_oxygens_on_Hf": 0.71}, "Mo": {"effective_coordination_number": 4.02, "oxygen_bond_angstrom": 1.788, "share_of_its_oxygens_on_Si": 0.12, "share_of_its_oxygens_on_Hf": 0.42}}, "Si_O_Si_bridges": 46, "oxygens_on_one_Si": 4, "O_O_bonds": 0}, "structure_from_the_learned_potentials": {"cell_angstrom": [10.5, 10.5, 31.0], "elements": "Si Si O O Si O Si O Si Si O O O O O O Si O O Si O O Si O O O O O Si O O O O Si O O Si Si O O Si O Si Si O O Si Si O O O O O O Si O O O O O O O Si O O Si O Si Si O O Si O O O O O O Hf O Hf O O O Hf O O O O O O O Hf O O Hf O O O Hf O Hf Hf Hf Hf O Hf O Hf Hf O Hf O O O O O Hf O O Hf Hf O O Hf Hf O O O O O O O O O Hf Hf O O O Hf O Hf Hf O La O La Mo O Mo O O O O O O O O O O Mo O Mo O O O Mo Mo O O O O", "tags": "01010000111000011101111001001111111001100001110001010110001110011110111022211112211121111122122211112122122121122121211221212111121112221121111211111111111111111111111111111", "positions_angstrom": [[4.026, 0.804, 6.263], [9.233, 3.917, 11.041], [7.85, 9.579, 5.417], [7.811, 4.001, 8.444], [6.425, 9.243, 6.174], [7.815, 1.216, 8.63], [9.622, 6.257, 6.092], [5.628, 2.714, 8.91], [1.22, 6.718, 10.935], [3.165, 2.42, 10.865], [1.181, 3.91, 13.984], [0.784, 2.546, 5.572], [5.471, 4.987, 5.623], [0.204, 5.222, 5.391], [9.85, 6.064, 7.71], [3.631, 3.877, 10.346], [7.274, 2.636, 9.172], [1.404, 5.543, 12.024], [6.724, 6.075, 7.684], [7.181, 5.416, 9.007], [10.158, 4.436, 9.785], [4.532, 1.639, 11.313], [0.842, 2.669, 12.988], [9.876, 7.841, 5.745], [8.093, 5.905, 5.582], [2.083, 9.807, 9.581], [2.8, 4.302, 5.511], [1.184, 4.244, 7.584], [8.701, 6.758, 11.249], [3.684, 9.834, 11.861], [1.486, 6.224, 9.409], [2.319, 1.845, 9.594], [3.459, 3.18, 15.236], [4.753, 4.065, 9.204], [5.811, 5.121, 9.841], [3.598, 0.368, 7.796], [8.024, 10.09, 8.54], [1.937, 5.259, 13.516], [5.98, 9.173, 15.087], [4.524, 2.376, 6.107], [1.084, 0.961, 5.875], [5.212, 10.276, 5.79], [9.383, 9.387, 5.986], [7.833, 9.548, 11.627], [10.134, 3.024, 12.001], [4.947, 0.7, 13.822], [1.238, 4.073, 5.972], [2.177, 0.593, 8.585], [4.113, 4.438, 7.764], [5.259, 5.0, 15.856], [6.049, 7.687, 5.776], [2.281, 7.85, 11.298], [2.629, 0.649, 5.394], [8.197, 9.579, 10.046], [4.9, 0.338, 12.216], [6.734, 9.429, 7.776], [9.28, 9.691, 7.592], [1.032, 0.646, 7.463], [7.959, 2.945, 10.646], [2.209, 2.45, 12.147], [0.407, 7.722, 17.633], [10.432, 10.447, 5.293], [4.257, 4.004, 6.206], [1.022, 10.123, 11.9], [8.727, 5.25, 11.879], [10.462, 10.365, 13.1], [8.942, 10.368, 12.476], [0.467, 5.274, 8.604], [2.276, 9.451, 11.153], [10.216, 7.299, 11.064], [0.094, 9.25, 14.22], [6.55, 6.152, 6.089], [5.416, 9.695, 24.895], [7.881, 8.276, 23.552], [2.866, 9.818, 25.008], [0.261, 1.671, 19.308], [10.451, 5.157, 17.545], [10.484, 0.815, 22.964], [1.789, 3.016, 19.725], [10.389, 9.846, 25.051], [9.717, 1.272, 24.698], [2.353, 7.993, 19.387], [0.14, 8.119, 22.993], [9.535, 2.646, 16.625], [9.484, 4.609, 24.565], [4.741, 6.684, 20.325], [6.364, 0.099, 17.441], [8.277, 4.698, 19.183], [7.412, 9.918, 21.438], [0.021, 4.896, 22.828], [2.977, 6.476, 24.936], [7.906, 4.424, 23.381], [3.894, 0.969, 21.055], [0.481, 2.935, 24.845], [8.35, 6.302, 25.026], [6.637, 9.88, 23.325], [5.616, 4.254, 20.118], [6.662, 7.219, 17.019], [5.238, 5.054, 22.854], [1.174, 6.31, 19.006], [5.445, 1.22, 23.089], [3.508, 8.139, 21.018], [4.12, 8.158, 24.446], [1.81, 2.931, 23.319], [6.532, 10.095, 19.508], [2.633, 8.185, 23.032], [1.522, 9.882, 23.402], [1.518, 6.441, 14.604], [4.172, 0.972, 24.699], [9.769, 1.291, 20.92], [2.35, 6.377, 21.373], [9.543, 7.951, 24.603], [0.29, 6.361, 24.907], [5.172, 8.332, 22.709], [2.711, 4.723, 23.091], [3.327, 2.959, 21.326], [5.698, 1.662, 25.707], [3.94, 4.959, 21.167], [7.642, 8.445, 19.32], [8.568, 2.881, 25.407], [6.846, 6.25, 23.508], [9.29, 5.007, 21.004], [7.956, 0.792, 23.977], [8.521, 2.955, 21.136], [4.24, 4.859, 24.6], [10.216, 8.813, 16.121], [9.035, 7.159, 15.388], [0.443, 4.557, 19.97], [4.697, 9.634, 20.201], [3.397, 2.936, 24.769], [10.097, 9.8, 20.594], [2.896, 4.792, 19.346], [8.0, 4.988, 16.203], [5.469, 6.688, 24.882], [2.65, 1.067, 23.177], [1.604, 6.386, 23.338], [7.02, 2.907, 19.732], [2.4, 9.977, 21.38], [5.929, 4.214, 25.387], [0.852, 2.554, 21.557], [8.366, 1.034, 17.192], [8.172, 0.936, 19.279], [8.753, 8.284, 20.886], [6.758, 2.729, 24.467], [2.846, 6.359, 17.289], [1.318, 9.999, 18.86], [6.35, 10.183, 11.853], [5.143, 5.622, 18.264], [5.302, 5.334, 14.182], [2.941, 1.27, 19.364], [3.421, 2.481, 16.78], [4.03, 0.712, 16.403], [7.898, 7.949, 12.021], [6.539, 6.771, 14.165], [5.734, 1.444, 20.252], [1.854, 2.833, 17.522], [7.391, 2.826, 17.791], [0.366, 1.322, 13.739], [6.1, 4.062, 13.438], [2.052, 9.006, 16.128], [8.216, 9.372, 16.06], [8.955, 4.206, 17.362], [8.036, 6.508, 9.8], [2.576, 7.346, 15.841], [3.569, 5.301, 13.441], [4.106, 7.397, 15.105], [4.648, 3.271, 17.719], [5.673, 0.34, 15.547], [7.387, 7.74, 15.56], [10.094, 6.861, 20.246], [7.971, 6.485, 21.71], [10.143, 10.493, 17.18], [7.096, 1.344, 15.376]]}, "structure_after_r2SCAN": {"cell_angstrom": [10.5, 10.5, 31.0], "elements": "Si Si O O Si O Si O Si Si O O O O O O Si O O Si O O Si O O O O O Si O O O O Si O O Si Si O O Si O Si Si O O Si Si O O O O O O Si O O O O O O O Si O O Si O Si Si O O Si O O O O O O Hf O Hf O O O Hf O O O O O O O Hf O O Hf O O O Hf O Hf Hf Hf Hf O Hf O Hf Hf O Hf O O O O O Hf O O Hf Hf O O Hf Hf O O O O O O O O O Hf Hf O O O Hf O Hf Hf O La O La Mo O Mo O O O O O O O O O O Mo O Mo O O O Mo Mo O O O O", "tags": "01010000111000011101111001001111111001100001110001010110001110011110111022211112211121111122122211112122122121122121211221212111121112221121111211111111111111111111111111111", "positions_angstrom": [[4.026, 0.804, 6.263], [9.248, 3.864, 11.025], [7.85, 9.579, 5.417], [7.794, 3.988, 8.418], [6.425, 9.243, 6.174], [7.815, 1.216, 8.63], [9.622, 6.257, 6.092], [5.628, 2.714, 8.91], [1.169, 6.682, 10.942], [3.161, 2.376, 10.894], [0.97, 3.789, 13.968], [0.784, 2.546, 5.572], [5.471, 4.987, 5.623], [0.204, 5.222, 5.391], [9.85, 6.064, 7.71], [3.625, 3.83, 10.356], [7.265, 2.632, 9.163], [1.243, 5.494, 12.027], [6.724, 6.075, 7.684], [7.157, 5.39, 9.0], [10.153, 4.413, 9.766], [4.518, 1.579, 11.328], [0.785, 2.528, 12.961], [9.876, 7.841, 5.745], [8.093, 5.905, 5.582], [2.074, 9.757, 9.52], [2.8, 4.302, 5.511], [1.184, 4.244, 7.584], [8.689, 6.692, 11.259], [3.74, 9.716, 11.713], [1.483, 6.202, 9.422], [2.304, 1.812, 9.624], [3.252, 2.67, 15.031], [4.735, 4.047, 9.208], [5.785, 5.112, 9.832], [3.598, 0.368, 7.796], [8.024, 10.09, 8.54], [1.745, 5.123, 13.508], [5.904, 8.666, 14.79], [4.524, 2.376, 6.107], [1.084, 0.961, 5.875], [5.212, 10.276, 5.79], [9.383, 9.387, 5.986], [7.856, 9.473, 11.601], [10.12, 2.868, 11.912], [4.942, 0.418, 13.767], [1.238, 4.073, 5.972], [2.177, 0.593, 8.585], [4.113, 4.438, 7.764], [5.267, 4.434, 15.627], [6.049, 7.687, 5.776], [2.263, 7.778, 11.293], [2.629, 0.649, 5.394], [8.231, 9.529, 10.027], [4.917, 0.23, 12.142], [6.734, 9.429, 7.776], [9.28, 9.691, 7.592], [1.032, 0.646, 7.463], [7.933, 2.953, 10.629], [2.192, 2.404, 12.165], [0.575, 6.898, 17.191], [10.432, 10.447, 5.293], [4.257, 4.004, 6.206], [1.064, 10.059, 11.847], [8.767, 5.189, 11.892], [10.515, 10.207, 13.068], [8.983, 10.217, 12.488], [0.467, 5.274, 8.604], [2.295, 9.37, 11.078], [10.176, 7.296, 11.04], [0.215, 9.037, 14.139], [6.55, 6.152, 6.089], [5.333, 8.883, 24.718], [7.798, 7.464, 23.376], [2.783, 9.006, 24.832], [0.169, 0.897, 19.128], [10.409, 4.391, 17.402], [10.395, 0.01, 22.791], [1.715, 2.218, 19.565], [10.306, 9.034, 24.874], [9.634, 0.46, 24.522], [2.196, 7.228, 19.277], [0.052, 7.301, 22.811], [9.5, 1.891, 16.49], [9.401, 3.797, 24.389], [4.656, 5.907, 20.088], [6.328, -0.631, 17.252], [8.163, 3.973, 18.991], [7.326, 9.11, 21.254], [-0.071, 4.1, 22.643], [2.894, 5.664, 24.759], [7.822, 3.612, 23.205], [3.835, 0.181, 20.898], [0.398, 2.123, 24.668], [8.267, 5.49, 24.849], [6.554, 9.068, 23.148], [5.561, 3.47, 19.928], [6.677, 6.664, 16.64], [5.156, 4.244, 22.672], [1.167, 5.484, 18.822], [5.362, 0.408, 22.913], [3.417, 7.351, 20.845], [4.037, 7.346, 24.27], [1.727, 2.119, 23.142], [6.465, 9.311, 19.34], [2.55, 7.373, 22.856], [1.439, 9.07, 23.225], [1.404, 6.276, 14.632], [4.089, 0.16, 24.522], [9.687, 0.487, 20.737], [2.302, 5.577, 21.206], [9.46, 7.139, 24.426], [0.207, 5.549, 24.73], [5.09, 7.52, 22.533], [2.628, 3.911, 22.915], [3.264, 2.163, 21.167], [5.615, 0.85, 25.53], [3.884, 4.159, 20.947], [7.544, 7.634, 19.133], [8.485, 2.069, 25.23], [6.763, 5.438, 23.332], [9.226, 4.217, 20.827], [7.873, -0.02, 23.801], [8.46, 2.185, 20.941], [4.157, 4.047, 24.424], [10.205, 8.107, 15.805], [8.964, 6.582, 14.956], [0.354, 3.761, 19.8], [4.622, 8.84, 20.002], [3.314, 2.124, 24.593], [10.014, 9.008, 20.422], [2.769, 3.988, 19.205], [7.979, 4.29, 16.071], [5.386, 5.876, 24.706], [2.567, 0.255, 23.001], [1.521, 5.574, 23.161], [6.954, 2.106, 19.559], [2.353, 9.18, 21.219], [5.846, 3.402, 25.21], [0.776, 1.744, 21.388], [8.352, 0.282, 17.027], [8.096, 0.16, 19.123], [8.693, 7.476, 20.688], [6.675, 1.917, 24.291], [2.978, 5.694, 17.305], [1.295, 9.26, 18.668], [6.388, 10.142, 11.769], [5.394, 4.971, 18.097], [5.124, 4.897, 13.99], [2.878, 0.499, 19.22], [3.345, 1.939, 16.557], [4.032, 0.209, 16.239], [7.869, 7.876, 12.038], [6.383, 6.293, 13.829], [5.663, 0.658, 20.084], [1.79, 2.109, 17.378], [7.336, 2.077, 17.627], [0.366, 1.166, 13.712], [5.805, 3.658, 13.089], [2.224, 8.576, 16.305], [8.227, 8.804, 15.709], [8.907, 3.458, 17.214], [8.021, 6.449, 9.818], [2.558, 6.863, 16.018], [3.357, 4.993, 13.38], [4.032, 6.829, 15.137], [4.576, 2.754, 17.472], [5.673, -0.197, 15.411], [7.328, 7.232, 15.17], [10.016, 6.079, 19.999], [7.911, 5.691, 21.536], [10.048, 9.624, 17.084], [7.134, 0.749, 15.263]]}, "run_times": ["melt and quench of 2 cells with the learned potential PET-MAD, 64 runs (173 atoms): 2,351 to 5,609 s each on 4 vCPUs (AMD EPYC, Intel Xeon).", "r²SCAN relaxation, 127 runs (173 atoms): 161 to 933 s each on 16 vCPUs (AMD EPYC, Intel Xeon).", "HSE06 single point, 4 runs (173 atoms): 524 to 1,061 s each on 16 vCPUs (AMD EPYC, Intel Xeon)."]}